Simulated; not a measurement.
{"formula": "C13H17FO2", "space_group": "C2", "property": "band gap", "method": {"name": "HSE06, without phonons or spin–orbit coupling, but for the values that name the coupling", "program": "dft", "known_error": "In our tests on crystals of molecules or rare-gas atoms, HSE06's gap was 2 to 4.6 eV narrower than our G₀W₀'s and 3.8 narrower than one measured band gap, though 0.3 above one edge of absorption."}, "notes": ["Coordinates of k are in the reciprocal axes of the conventional cell."], "values": {"band_gap_eV": 5.26, "gap_type": "direct", "valence_top_at": "zone-boundary point k = (1, 0, 0)", "conduction_bottom_at": "zone-boundary point k = (1, 0, 0)", "least_direct_gap_eV": 5.26, "band_gap_with_spin_orbit_eV": 5.26}, "structure": {"cell": {"a": 16.561, "b": 5.742, "c": 12.509, "beta": 102.43}, "sites": [["C", "4c", 0.0381, 0, 0.3819], ["C", "4c", 0.0591, 0.9649, 0.1896], ["C", "4c", 0.096, 0.913, 0.3103], ["C", "4c", 0.1095, 0.6518, 0.3268], ["C", "4c", 0.1142, 0.3356, 0.9095], ["C", "4c", 0.1238, 0.369, 0.8029], ["C", "4c", 0.1396, 0.5108, 0.985], ["C", "4c", 0.158, 0.5747, 0.7729], ["C", "4c", 0.1754, 0.0503, 0.3414], ["C", "4c", 0.1692, 0.605, 0.6571], ["C", "4c", 0.1749, 0.7154, 0.9589], ["C", "4c", 0.184, 0.7462, 0.8517], ["C", "4c", 0.2411, 0.4545, 0.6404], ["H", "4c", 0.0006, 0.8712, 0.1633], ["H", "4c", 0.0225, 0.9167, 0.6417], ["H", "4c", 0.0292, 0.1886, 0.3744], ["H", "4c", 0.0476, 0.1511, 0.1766], ["H", "4c", 0.0499, 0.5621, 0.3063], ["H", "4c", 0.0637, 0.9608, 0.4679], ["H", "4c", 0.0878, 0.1774, 0.9342], ["H", "4c", 0.1008, 0.9088, 0.1379], ["H", "4c", 0.1043, 0.2329, 0.7426], ["H", "4c", 0.113, 0.5407, 0.6004], ["H", "4c", 0.1391, 0.6099, 0.4114], ["H", "4c", 0.1481, 0.5839, 0.2735], ["H", "4c", 0.1691, 0.2332, 0.3186], ["H", "4c", 0.1952, 0.8469, 0.021], ["H", "4c", 0.1985, 0.8579, 0.567], ["H", "4c", 0.2111, 0.905, 0.8287], ["H", "4c", 0.2323, 0.2679, 0.6478], ["O", "4c", 0.182, 0.842, 0.6371], ["O", "4c", 0.2247, 0.0202, 0.4516], ["F", "4c", 0.1301, 0.4785, 0.0885]], "relaxed_in": "r²SCAN+rVV10", "starting_structure": "a measured one from the Crystallography Open Database"}, "ground_state": {"method": "r²SCAN+rVV10", "program": "dft", "energy_above_hull_meV_per_atom": 185, "band_gap_eV": 4.37, "magnetic_order": "none"}, "notes_on_the_results": {"notes": ["Spin–orbit coupling doesn't change the gap in r²SCAN on this structure, and so is taken not to change HSE06's.", "The remaining notes are on the crystal's structure and ground state.", "Its volume ends 7% smaller than in the measured structure from which it began. The calculation leaves out thermal and zero-point expansion."]}, "run_times": {"this_property": ["HSE06 single point with band energies (66 atoms, 12 k-points, bands at 3 k-points): 94 s on 16 vCPUs (Intel Xeon).", "r²SCAN single point, 2 runs (66 atoms): 16 s (25 k-points) and 33 s (80 k-points) on 16 vCPUs (Intel Xeon).", "r²SCAN single point with band energies, 2 runs (66 atoms, 25 k-points): 29 s (bands at 29 k-points) and 47 s (bands at 57 k-points) on 16 vCPUs (Intel Xeon).", "r²SCAN+SOC single point with band energies (66 atoms, 25 k-points, with a search for the band edges over many further k-points): 74 s on 16 vCPUs (AMD EPYC).", "Together these used 78 vCPU-minutes.", "Of these, the runs added for a study of the band edges with spin–orbit coupling (methods run: r²SCAN, r²SCAN+SOC) used 53 vCPU-minutes.", "A calculation may also rest on runs that weren't added for it."]}}